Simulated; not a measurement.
{"formula": "CoRh2Pt6", "space_group": "C2/m", "property": "orbital make-up of the electronic states", "method": {"name": "r²SCAN, with Löwdin's projections of the states", "program": "our DFT code", "known_error": "In our tests on 61 crystals, our DFT code and VASP agreed within 0.05 eV on a centre and 1 point on a share nine times in ten, but another choice of orbitals often changes a share by 10 to 60% of itself, and typically moves a centre by 0.1 eV, or by 0.3 for an early metal's d and 0.7 for a metal's p."}, "notes": ["Our DFT code projects the states on free atoms' orbitals, made orthogonal by Löwdin's method, and our own script averages over energy, so counts and shares are approximate.", "A shell's centre is the mean energy of the middle 80% of its filled states, over all its element's atoms, and its marks are the means around their 10% and 90% points. Its count includes its share of the bonds, so a formally empty shell has one too.", "Energies are from the Fermi level, and states are counted down to −12 eV. A shell may have gaps between its marks, so its centre is a mean and needn't be a level. Weight in a distant band can pull a mark far out, and the centre too.", "Densities of states are of both spins, and are converged to about 5%, except beside narrow peaks and in dips. Those at the Fermi level are averaged over about 0.1 eV, so beside a steep edge they take in its tail.", "The rest of the states lies in shells that aren't named, such as most elements' outer s, or in no orbital, as between the atoms. Most metals' empty p shells aren't projected on, so their neighbours' counts and shares take in part of that weight.", "These states are calculated without spin–orbit coupling, which would split Pt 5d.", "The remaining notes are on the crystal's structure and ground state.", "r²SCAN puts the magnetic metals Cr, Fe and Co too low in energy beside many of their compounds, so one that has been made can seem unstable, most of all where that element is among its competing phases.", "The magnetic orders were compared without spin–orbit coupling, which is strong on Rh, and can change which is lowest.", "r²SCAN can give a metal moments that are too large, or that the real one lacks, and can choose the wrong order."], "caution": "The crystal's structure or ground state is in some doubt; see the notes after the results.", "values": {"filled_shells": {"Co 3d": {"electrons_per_atom": 7.6, "centre_eV": -2.78, "lower_mark_eV": -5.1, "upper_mark_eV": -0.7}, "Rh 4d": {"electrons_per_atom": 8.2, "centre_eV": -2.79, "lower_mark_eV": -5.6, "upper_mark_eV": -0.5}, "Pt 5d": {"electrons_per_atom": 8.9, "centre_eV": -3.63, "lower_mark_eV": -6.3, "upper_mark_eV": -0.9}}, "states_at_the_fermi_level_per_eV_per_atom": 0.99, "mean_states_per_eV_per_atom_in_ranges_from_the_fermi_level": {"−1.5 to 0 eV": 1.22, "−0.3 to 0 eV": 1.04, "0 to 0.3 eV": 1.07, "0 to 1.5 eV": 0.75}, "shares_at_the_fermi_level_percent": {"Pt 5d": 56, "Rh 4d": 27, "Co 3d": 11, "the rest": 7}, "states_at_the_fermi_level_per_eV_per_atom_of_its_element": {"Co 3d": 0.98, "Rh 4d": 1.19, "Pt 5d": 0.82}}, "structure": {"cell": {"a": 14.293, "b": 2.744, "c": 8.257, "beta": 125.4}, "sites": [["Co", "2a", 0, 0, 0], ["Rh", "4i", 0.3349, 0, 0.6712], ["Pt", "4i", 0.0027, 0, 0.3273], ["Pt", "4i", 0.3317, 0, 0.3342], ["Pt", "4i", 0.3391, 0, 0.9973]], "relaxed_in": "r²SCAN", "starting_structure": "a calculated one from the Alexandria database"}, "ground_state": {"method": "r²SCAN", "program": "our DFT code", "energy_above_hull_meV_per_atom": 26, "magnetic_order": "antiferromagnetic"}, "notes_on_the_results": {"notes": ["Within 1.5 eV of the Fermi level the density of states, per eV and atom and averaged over about 0.1 eV, is highest (1.34) at −0.65 eV. Within 1.5 eV of the Fermi level it is lowest (0.37) at +1.45 eV.", "The remaining notes are on the crystal's structure and ground state.", "The crystal lies 26 meV per atom above another structure of this formula, one built by analogy with a form of Fe₂CoPt₆, in space group Fmmm."]}, "run_times": {"this_property": ["Our DFT code, r²SCAN single point with density of states (18 atoms, 13×13×13 k-mesh, 24×24×24 k-mesh for the density of states, spin-polarised): 31 min on 32 vCPUs (Intel Xeon)."]}}